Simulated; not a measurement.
{"formula": "SrF2", "space_group": "Fm-3m", "property": "relaxed structure and ground state", "method": {"name": "PBE", "program": "VASP 6.6.1", "in_general": "The crystal is relaxed with density functional theory in VASP, a plane-wave PAW code, using PBE, a GGA functional, with spin. DFT starts from a learned potential's guess (PET-MAD or PET-OMat) where that lies near the starting structure, and from the starting structure too where the guess goes far. A few collinear magnetic orders are tried wherever a moment survives, and the relaxation keeps the starting symmetry unless such an order lowers it. All this is at 0 K, for perfectly ordered crystals, without zero-point energy, spin–orbit coupling, a Hubbard U or long-range dispersion forces. VASP gives the energies, forces and stresses, and our own optimiser moves the atoms and the cell, with the stress corrected for the finite cutoff."}, "structure": {"cell": {"a": 5.856}, "sites": [["Sr", "4a", 0, 0, 0], ["F", "8c", 0.25, 0.25, 0.25]], "relaxed_in": "PBE", "starting_structure": "a measured one from the Crystallography Open Database", "before_relaxation": {"space_group": "Fm-3m", "cell": {"a": 5.8}, "sites": [["Sr", "4a", 0, 0, 0], ["F", "8c", 0.25, 0.25, 0.25]]}}, "values": {"volume_Å3_per_atom": 16.73, "density_g_per_cm3": 4.16, "formation_energy_eV_per_atom": -3.931, "band_gap_eV": 6.78, "least_direct_gap_eV": 6.88, "magnetic_order": "none"}, "measured": ["Measured at an unlisted temperature: a = 5.800 Å (Wyckoff, Crystal Structures, volume 1, 1963; COD 9009043). The relaxed volume is 2.9% larger."], "notes_on_the_results": {"notes": ["Relaxed SrF₂: space group Fm-3m, 3 atoms in the primitive cell, 16.73 Å³ per atom, 4.16 g/cm³", "Neighbours: Sr has 8 F at 2.54 Å [SrF₈ cube]. F has 4 Sr at 2.54 Å.", "Formation energy: −3.931 eV per atom, from fcc Sr (space group Fm-3m) and F₂ molecules.", "Magnetism: no moments survive from a start with parallel spins.", "Band gap (PBE): 6.78 eV, indirect, from X to Γ. The least direct gap is 6.88 eV, at Γ."]}, "run_times": {"this_calculation": ["VASP, PBE single point, 2 runs (3 atoms): 8 s (7×7×7 k-mesh) and 11 s (5×5×5 k-mesh, spin-polarised, light settings) on 16 vCPUs (AMD EPYC).", "The learned potential PET-OMat, finite-difference Hessian to precondition DFT's relaxation (3 atoms): 11 s on 4 vCPUs (Intel Xeon).", "VASP, PBE relaxation (3 atoms, 5×5×5 k-mesh, 2 steps): 10 s on 16 vCPUs (AMD EPYC).", "VASP, PBE single point with band energies (3 atoms, 6×6×6 k-mesh, bands at 52 k-points): 14 s on 16 vCPUs (AMD EPYC).", "Together these used 12 vCPU-minutes."]}}